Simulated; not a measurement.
{"formula": "Ca3SnF2", "space_group": "Cmcm", "property": "dielectric response", "method": {"name": "r²SCAN perturbation theory, at 0 K", "program": "dft", "known_error": "In our tests against measurements, in r²SCAN, electronic permittivities of main-group and closed-shell compounds were typically 4% too high (65 crystals), and static ones from 20 to 40 were 16% off (20, mostly measured at room temperature)."}, "notes": ["In our tests on crystals that have gaps under 1.5 eV and no Pb or Bi, the electronic permittivity was up to 40% off.", "The indices and the reflectance, at normal incidence, hold well below the gap and above the vibrations, and the polarisability is by Clausius and Mossotti's relation. A single permittivity is a mean over directions, and the single index and the reflectance follow from the mean electronic permittivity. The principal indices are listed lowest first, and the birefringence is their spread.", "Tensors have x along a and y in the plane of a and b, and a Born tensor is that of the atom at its site's listed position, with a row for each direction of the field. An element's sites are numbered in the structure's order.", "The listed frequencies are harmonic, at Γ and transverse, with each degenerate set given once. Stability away from Γ wasn't calculated.", "The values leave out spin–orbit coupling.", "The remaining notes are on the crystal's structure and ground state.", "The gap in r²SCAN is typically 20 to 30% too narrow, by our tests."], "caution": "Some of these results are doubtful; see the notes after them.", "structure": {"cell": {"a": 8.976, "b": 11.615, "c": 5.262}, "sites": [["Ca", "4c", 0, 0.1114, 0.25], ["Ca", "8g", 0.2013, 0.3865, 0.25], ["Sn", "4c", 0, 0.6959, 0.25], ["F", "8e", 0.1529, 0, 0]], "relaxed_in": "r²SCAN", "starting_structure": "a calculated one from the Alexandria database"}, "values": {"static_permittivity": 21.6, "electronic_permittivity": 9.12, "ionic_permittivity": 12.5, "refractive_index": 3.02, "principal_refractive_indices": [2.629, 3.19, 3.205], "birefringence": 0.576, "reflectance_below_the_gap": 0.253, "electronic_polarisability_Å3_per_formula_unit": 23.9, "static_permittivity_tensor": [[26.3, 0, 0], [0, 19.7, 0], [0, 0, 18.8]], "electronic_permittivity_tensor": [[10.2, 0, 0], [0, 6.91, 0], [0, 0, 10.3]], "born_charges_e": [{"site": "Ca1", "mean": 3.02, "tensor": [[3.5, 0, 0], [0, 2.87, 0], [0, 0, 2.71]]}, {"site": "Ca2", "mean": 2.09, "tensor": [[2.03, -0.57, 0], [-0.53, 2.06, 0], [0, 0, 2.19]]}, {"site": "Sn", "mean": -3.21, "tensor": [[-3.44, 0, 0], [0, -2.17, 0], [0, 0, -4.03]]}, {"site": "F", "mean": -2.0, "tensor": [[-2.06, 0, 0], [0, -2.41, 0.04], [0, 0.25, -1.52]]}], "infrared_active_frequencies_cm-1": [91, 91, 112, 112, 135, 158, 231, 269, 279, 280, 305, 310, 407], "permittivity_that_each_adds": [3.1, 4.05, 1.68, 0.36, 0.04, 0.27, 0.13, 0.19, 0.02, 0.7, 0.95, 1.0, 0.0], "other_optical_frequencies_cm-1": [51, 75, 76, 97, 118, 140, 146, 159, 164, 183, 184, 232, 250, 258, 278, 288, 295, 315, 356, 400], "highest_polar_longitudinal_frequency_cm-1": 407}, "ground_state": {"method": "r²SCAN", "program": "dft", "energy_above_hull_meV_per_atom": 8, "magnetic_order": "none"}, "notes_on_the_results": {"notes": ["The k-mesh may be coarse for the vibrations. It wasn't refined further, since a small error in their forces would change the static permittivity by under 4%.", "The least direct gap is only 1.27 eV in r²SCAN, whose gaps are usually too narrow, so the electronic permittivity and the figures that grow with it may be too large. In our tests r²SCAN's ε∞ was 7% above measurement in GaAs, but 29% in Cu₂O, whose band edge has d states.", "Of the 12.5 that the ions add to the mean permittivity, 4.05 comes from the vibration at 91 cm⁻¹ (kinetic energy 55% Sn and 40% Ca), 3.10 from that at 91 cm⁻¹ (54% Ca and 45% Sn) and 1.68 from that at 112 cm⁻¹ (48% Sn, 35% Ca and 17% F). The polar vibrations' mean frequency, weighted by what each adds and taken over inverse squares, is 108 cm⁻¹.", "The lowest optical vibration's kinetic energy is 83% Ca, and the highest one's 91% F.", "The structure's symmetry forbids piezoelectricity."]}, "run_times": {"this_property": ["r²SCAN DFPT Γ-point phonons, permittivity and Born charges with their ground state (12 atoms, 90 k-points, 432-point k-mesh for the density and further k-points of its own for the field's response): 98 s on 16 vCPUs (AMD EPYC)."]}}